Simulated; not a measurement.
{"formula": "Pd3SnO6", "space_group": "Cmmm", "property": "magnetic ground state among collinear orders", "method": {"name": "r²SCAN", "program": "dft", "known_error": "On oxides and halides that come out as metals without a U in our tests, it told rightly whether a magnet has a net moment or is an antiferromagnet in 25 of 44, and gave moments to 32 of 38 that have no magnetic order. Its competing phases and elements may have used any of our builds. Put on one zero, their energies agreed within 0.13 meV per atom in nine of ten, but about one magnetic run in fifty ended in another state."}, "notes": ["The moments are spins alone, and a site's is that within a sphere whose radius is about 0.4 of its atom's shortest bond.", "A label such as Pd2 counts that element's sites, in the structure's order.", "The values with spin–orbit coupling rest on a further run, with no atom moved and the spins started along c. All the others leave it out.", "Without a U, r²SCAN can turn an insulating oxide or halide with moments into a metal.", "r²SCAN can give a metal moments that are too large, or that the real one lacks, and can choose the wrong order."], "caution": "Some of these results are doubtful; see the notes after them.", "structure": {"cell": {"a": 6.995, "b": 10.01, "c": 3.34}, "sites": [["Pd", "2a", 0, 0, 0], ["Pd", "4f", 0.25, 0.25, 0.5], ["Sn", "2b", 0.5, 0, 0], ["O", "4j", 0, 0.3648, 0.5], ["O", "8p", 0.2162, 0.1258, 0]], "relaxed_in": "r²SCAN", "starting_structure": "a calculated one from the Alexandria database"}, "values": {"magnetic_order": "antiferromagnetic", "kind_of_order_is_decided_in_this_method": true, "net_moment_μB_per_formula_unit": 0.0, "site_moments_μB": {"Pd2": [0.56, -0.56], "O1": [0.07, -0.07], "O2": [0.08, -0.08]}, "with_spin_orbit": {"sizes_of_spin_moments_μB": {"Pd": {"from": 0.0, "to": 0.55}}}, "without_it_on_the_same_k_points": {"sizes_of_spin_moments_μB": {"Pd": {"from": 0.0, "to": 0.56}}}, "list_of_orders": [{"order": "the ground state's order (spins opposed in none of the Pd2–Pd2 pairs at 3.35 Å, none at 3.49 Å and all at 5.01 Å)", "energy_meV_per_magnetic_atom": -4.7}, {"order": "parallel spins", "energy_meV_per_magnetic_atom": 0}, {"order": "spins opposed in none of the Pd2–Pd2 pairs at 3.35 Å, half at 3.49 Å and half at 5.01 Å", "energy_meV_per_magnetic_atom": 6.4}, {"order": "spins opposed in none of the Pd2–Pd2 pairs at 3.35 Å, all at 3.49 Å and none at 5.01 Å", "energy_meV_per_magnetic_atom": 12.1}, {"order": "spins opposed in all of the Pd2–Pd2 pairs at 3.35 Å, none at 3.49 Å and none at 5.01 Å (0.4 μB on Pd)", "energy_meV_per_magnetic_atom": 40}]}, "ground_state": {"method": "r²SCAN", "program": "dft", "energy_above_hull_meV_per_atom": 114}, "notes_on_the_results": {"notes": ["By their coarse meshes of k-points, the list's energies can be several meV off.", "Spins are parallel out to 4.84 Å, and opposed in all of the Pd2–Pd2 pairs at 5.01 Å and in all at 6.02 Å. The spins form alternating (010) layers, 5.0 Å apart.", "This is the lowest state found from 12 collinear starts. The list's distances and energies, per magnetic atom, are from rougher runs with fewer k-points, on the structure relaxed from parallel spins. With the two compared states relaxed and with the full k-points, this state lies 5.5 meV per magnetic atom below parallel spins. The list leaves out further states, from +13.0 up. The atoms that count as magnetic here are 2/3 of the Pd."]}}